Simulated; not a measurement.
{"formula": "Rb2Sr2(CO3)3", "space_group": "I2_13", "property": "relaxed structure and formation energy", "method": {"name": "r²SCAN", "program": "dft", "known_error": "On oxides and halides in our tests, it missed measured formation enthalpies by 0.07 eV per atom and volumes by 1% on average. Its competing phases and elements may have used any of our builds. Put on one zero, their energies agreed within 0.13 meV per atom in nine of ten, but about one magnetic run in fifty ended in another state."}, "notes": ["The hull is built from a list of measured and predicted phases of these elements, in the same method. Most of those were relaxed by a learned potential and then loosely by DFT, which in a few left the potential's cell as it was.", "A label such as O1 counts that element's sites, in the structure's order.", "Our list of phases has no other structure of this formula, so none was compared.", "The gap in r²SCAN is typically 20 to 30% too narrow, by our tests."], "structure": {"cell": {"a": 9.836}, "sites": [["Rb", "8a", 0.3106, 0.3106, 0.3106], ["Sr", "8a", 0.0404, 0.0404, 0.0404], ["C", "12b", 0.3413, 0, 0.25], ["O", "12b", 0.4732, 0, 0.25], ["O", "24c", 0.0193, 0.362, 0.2772]], "relaxed_in": "r²SCAN", "before_relaxation": {"source": "a calculated one from the Materials Project", "space_group": "I2_13", "cell": {"a": 9.945}, "sites": [["Rb", "8a", 0.3152, 0.3152, 0.3152], ["Sr", "8a", 0.0381, 0.0381, 0.0381], ["C", "12b", 0.3335, 0, 0.25], ["O", "12b", 0.4658, 0, 0.25], ["O", "24c", 0.0306, 0.3599, 0.2704]]}}, "values": {"formation_energy_eV_per_atom": -2.246, "energy_above_hull_meV_per_atom": 1, "cohesive_energy_eV_per_atom": 5.59, "band_gap_eV": 5.33, "gap_is_direct": false, "least_direct_gap_eV": 5.39, "density_g_per_cm3": 3.67, "volume_Å3_per_atom": 14.87, "magnetic_order": "none", "dimensions_of_bonding": 3, "is_polar": false, "nearest_neighbours_Å": {"C–O": 1.28, "Sr–O": 2.58, "Rb–O": 2.89}, "neighbours": {"Rb": "9 O (3 at 2.89, 3 at 2.93 and 3 at 3.50 Å) and 3 C at 3.13 Å [3 more O at 3.68 Å]", "Sr": "9 O (3 at 2.58, 3 at 2.59 and 3 at 2.89 Å)", "C": "3 O (2 at 1.28 and 1 at 1.30 Å) and 2 Rb at 3.13 Å", "O1": "1 C at 1.30 Å, 2 Sr at 2.89 Å and 4 Rb (2 at 2.89 and 2 at 3.50 Å)", "O2": "1 C at 1.28 Å, 2 Sr at 2.58 and 2.59 Å and 1 Rb at 2.93 Å"}, "shortest_distances_of_other_pairs_Å": {"Sr–C": 3.11, "Rb–Rb": 3.91, "Rb–Sr": 3.91}, "lowest_mixture_of_other_formulas": [{"formula": "SrCO3", "space_group": "Pnma", "share_of_atoms": 0.625, "formation_energy_eV_per_atom": -2.464, "structure_is_from": "the Materials Project"}, {"formula": "Rb2CO3", "space_group": "P2_1/c", "share_of_atoms": 0.375, "formation_energy_eV_per_atom": -1.885, "structure_is_from": "the Materials Project"}], "energy_above_that_mixture_meV_per_atom": 1}, "notes_on_the_results": {"notes": ["DFT reaches this structure both by itself and after a learned potential has taken the relaxation's first steps. No distortion of lower symmetry was looked for, except any that an order of spins or orbitals brings, so the crystal may be unstable against one.", "Through its 9 O, Sr shares edges with 3 Sr and 3 C, and corners with 3 Sr and 3 C. Through its 3 O, C shares edges with 2 Sr, and corners with 2 Sr. That count leaves out Rb.", "The formation energy is relative to bcc Rb, fcc Sr (ferromagnetic in r²SCAN, unlike the real metal; the moments lower that metal by about 8 meV per Sr atom), graphite and O₂ molecules.", "The relaxed crystal is itself among the listed phases, one from the Materials Project, and the Materials Project or the COD lists a sample in its space group.", "No moments survive from a start with parallel spins.", "The band gap is indirect, from H to Γ. The least direct gap lies at Γ."]}, "run_times": {"relaxation_and_ground_state": ["The learned potential PET-MAD, first guess at the structure, which DFT may not use (32 atoms): 12 s on 4 vCPUs (Intel Xeon).", "r²SCAN single point, 2 runs (32 atoms, 3×3×3 k-mesh, spin-polarised): 34 to 36 s each on 4 vCPUs (AMD EPYC).", "r²SCAN single point (32 atoms, 5×5×5 k-mesh): 13 s on 16 vCPUs (AMD EPYC).", "r²SCAN relaxation, 2 runs (32 atoms, 3×3×3 k-mesh, 6 steps): 10 to 12 s each on 16 vCPUs (AMD EPYC).", "r²SCAN single point with band energies, 2 runs (32 atoms, 3×3×3 k-mesh): 13 s (bands at 14 k-points) and 16 s (bands at 25 k-points) on 16 vCPUs (AMD EPYC).", "Together these used 23 vCPU-minutes."]}}